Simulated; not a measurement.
{"formula": "SrCaPdO3", "space_group": "C2/m", "property": "pair of antisites", "of": {"defect": "Ca and Sr on each other's sites", "charge": 0}, "method": {"name": "r²SCAN supercell, relaxed in a fixed cell", "program": "dft", "known_error": "It wasn't checked against measurement; in our tests larger cells changed it by up to 0.52 eV, and may change it by more where the two atoms aren't neighbours or leave their sites."}, "notes": ["Two nearby atoms of unlike elements, from among Ca, Pd and Sr, were exchanged in a supercell of 72 atoms that repeats every 10.0 Å, and all atoms were relaxed in the fixed cell.", "Only the neutral defect was calculated, though in a crystal with a gap a charged one may cost less."], "caution": "The crystal's structure or ground state is in some doubt; see the notes after the results.", "values": {"energy_to_exchange_two_nearby_atoms_eV": 0.06}, "structure": {"cell": {"a": 12.986, "b": 3.939, "c": 6.856, "beta": 105.29}, "sites": [["Sr", "4i", 0.1477, 0, 0.0756], ["Ca", "4i", 0.1486, 0, 0.5724], ["Pd", "4i", 0.4981, 0, 0.7473], ["O", "4i", 0.0001, 0, 0.2794], ["O", "4i", 0.3344, 0, 0.6604], ["O", "4i", 0.3396, 0, 0.1766]], "relaxed_in": "r²SCAN", "starting_structure": "a calculated one from the Alexandria database"}, "ground_state": {"method": "r²SCAN", "program": "dft", "energy_above_hull_meV_per_atom": 33, "magnetic_order": "none"}, "notes_on_the_results": {"notes": ["The cheapest pair is Ca–Sr (3.45 Å), whose exchange takes 0.06 eV.", "The mean distance to the atoms that were nearest to each site goes from 2.50 to 2.57 Å with Sr on Ca's site (7 O, which end at 2.39 to 2.64 Å) and from 2.62 to 2.54 Å with Ca on Sr's site (7 O, which end at 2.27 to 2.94 Å). Those atoms are each site's nearest before the swap, and needn't be so afterwards.", "The crystal's gap in r²SCAN is 0.71 eV, and the swap leaves no level deep in it, and no free electrons or holes.", "The swap is set against the supercell relaxed without it, which lies 0.08 eV under the undistorted crystal. A learned potential (PET-OMat) gave DFT its first guesses, and found no other low minimum by pushing the atoms around this pair, leaving aside any in which it goes back. Also relaxed: Ca–Sr (3.40 Å) from its first guess, at the same energy; Ca–Sr (3.65 Å), 0.04 eV higher; Ca–Sr (3.40 Å) from a pushed guess, 0.05 eV higher. Further pairs were relaxed only with that potential, which puts Ca–Pd (3.22 Å), Ca–Pd (3.18 Å), Pd–Sr (3.19 Å) and Pd–Sr (3.23 Å) higher, though it can misrank them.", "The remaining notes are on the crystal's structure and ground state.", "In our tests on compounds of Rh, Ir, Pd, Pt or Au with oxygen or a halogen, so narrow a gap in r²SCAN was typically 45 to 65% narrower than HSE06's, which may itself be too wide."]}, "run_times": {"this_property": ["The learned potential PET-OMat, relaxations of a supercell with an antisite pair (72 atoms, 7 defect positions): 83 s on 16 vCPUs (AMD EPYC).", "r²SCAN relaxation in a fixed cell, 5 runs (72 atoms, 12 k-points): from 37 s (7 steps) to 57 s (6 steps) on 16 vCPUs (AMD EPYC), summing to 3.8 min.", "r²SCAN single point, 13 runs (72 atoms): from 44 s (12 k-points, spin-polarised) to 93 s (45 k-points) on 16 vCPUs, summing to 13 min.", "r²SCAN single point, 2 runs (12 atoms): 6 s (72 k-points) and 14 s (270 k-points) on 4 vCPUs (Intel Xeon).", "Together these used 5.0 vCPU-hours.", "Its runs, timed or not, include those on the perfect crystal."]}}